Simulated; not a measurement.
{"formula": "TaFe2Pd8", "space_group": "C2/m", "property": "plasma frequency and Fermi velocity", "method": {"name": "r²SCAN", "program": "The DFT code and BoltzTraP2 26.3.1", "known_error": "In our tests on 28 metals, its plasma frequencies missed the measured ones by 13% in the median and were mostly too high, most of all in the magnets Fe and FeSn, at 1.7 and 2.6 times the measured."}, "notes": ["BoltzTraP2 interpolated the bands from 2998 irreducible k-points. The sums over the Fermi surface are at 300 K, without spin–orbit coupling. The plasma frequency is Drude's, unscreened. All electrons are taken to have one mean free path λ, which isn't calculated. Correlations that make electrons heavier are left out.", "These are the figures of the magnetic order that is given, and can change much with that order.", "The remaining notes are on the crystal's structure and ground state.", "r²SCAN puts the magnetic metals Cr, Fe and Co too low in energy beside many of their compounds, so one that has been made can seem unstable, most of all where that element is among its competing phases.", "r²SCAN can give a metal moments that are too large, or that the real one lacks, and can choose the wrong order."], "structure": {"cell": {"a": 13.829, "b": 3.947, "c": 6.235, "beta": 108.06}, "sites": [["Ta", "2a", 0, 0, 0], ["Fe", "4i", 0.2796, 0, 0.3519], ["Pd", "4i", 0.1034, 0, 0.4548], ["Pd", "4i", 0.1806, 0, 0.9189], ["Pd", "4i", 0.3581, 0, 0.8076], ["Pd", "4i", 0.4575, 0, 0.2694]], "relaxed_in": "r²SCAN", "starting_structure": "a calculated one from the Alexandria database"}, "values": {"plasma_frequency_eV": 3.06, "rms_fermi_velocity_1e5_m_per_s": 3.16, "resistivity_times_mean_free_path_1e-16_ohm_m2": 18.9, "lowest_plasma_frequency_eV": 2.88, "highest_plasma_frequency_eV": 3.27, "resistivity_times_mean_free_path_along_best_axis_1e-16_ohm_m2": 16.3, "resistivity_times_mean_free_path_along_worst_axis_1e-16_ohm_m2": 22.5, "spin_polarisation_of_current_percent": 27}, "ground_state": {"method": "r²SCAN", "program": "dft", "energy_above_hull_meV_per_atom": 38, "magnetic_order": "ferromagnetic"}, "notes_on_the_results": {"notes": ["The plasma frequency is 3.27 eV at 4° from the normal to the bc plane, 3.03 along b and 2.88 at 4° from c, with a root mean square of 3.06.", "The resistivity times λ is 16.3 × 10⁻¹⁶ Ω m² along b, 19.0 at 4° from a and 22.5 at 4° from the normal to the ab plane, with a harmonic mean of 18.9.", "The mean plasma frequency is 2.44 eV for the majority spin and 1.86 eV for the minority spin, which add in squares. In these sums the two spins have 0.23 and 0.30 states per eV and atom, with root-mean-square velocities of 3.83 and 2.55 × 10⁵ m/s. With one relaxation time, the current's spin polarisation is 27%, in favour of the majority spin."]}, "run_times": {"this_property": ["r²SCAN single point with band energies, 18 runs (11 atoms, 640 k-points, spin-polarised): from 29 s (bands at 316 k-points) to 99 s (bands at 192 k-points) on 16 vCPUs, summing to 17 min.", "BoltzTraP2, band interpolation and Boltzmann transport, 4 runs (11 atoms): from 4 s (13 bands, 128 irreducible k-points) to 71 s (14 bands, 2,998 irreducible k-points) on 4 vCPUs (AMD EPYC), summing to 95 s.", "Together these used 4.7 vCPU-hours."]}}